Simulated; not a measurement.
{"formula": "Ca2Bi", "space_group": "I4/mmm", "property": "Seebeck coefficient against doping and temperature", "of": {"carriers": "electrons"}, "method": {"name": "Boltzmann equation at a constant relaxation time, on r²SCAN's bands with spin–orbit coupling and without rVV10", "program": "The DFT code and BoltzTraP2 26.3.1", "known_error": "In our tests on six undoped semimetals at 300 K, it had the wrong sign in four, and missed the measured coefficients by 9 to 177 μV/K. In later tests with the DFT code on ScAs and WSi₂, whose bands overlap by over 1 eV, it had the right signs, and missed their small coefficients by up to 7 μV/K. In our tests on 18 doped crystals with gaps under 1 eV in r²SCAN, it missed 76 measured coefficients by 24 μV/K in the median, and nine in ten by under 100."}, "notes": ["BoltzTraP2 interpolated the bands from 115 k-points that symmetry leaves distinct, and misses further points near the edges by about 1 meV.", "The undoped values hang on the gap, and the coefficient above all on the assumption that electrons and holes have the same relaxation time.", "Each mass is that of one parabolic band with as many electrons and the same conductivity or Seebeck coefficient. Those are of the electrons alone, and count the undoped crystal's own among them.", "While one sign of carrier conducts, the coefficient depends on how the relaxation time changes with energy, and not on its length. The second set of values has scattering in proportion to the density of states, which in doped crystals missed measurements by more, nearly always falling short, and sometimes had the wrong sign.", "Doping only moves the Fermi level in the static crystal's bands, which is crude at 10²¹ per cm³. Phonon drag and polarons are left out, and whether the crystal can be so doped or so heated isn't calculated.", "The remaining notes are on the crystal's structure and ground state.", "Without spin–orbit coupling, the gap in r²SCAN+rVV10 of a compound of Pb, Bi or Po can be far wider than the real one, as it is in PbTe and Bi₂Te₃."], "caution": "Some of these results are doubtful; see the notes after them.", "structure": {"cell": {"a": 4.811, "c": 16.891}, "sites": [["Ca", "4c", 0, 0.5, 0], ["Ca", "4e", 0, 0, 0.1741], ["Bi", "4e", 0, 0, 0.3635]], "relaxed_in": "r²SCAN+rVV10", "starting_structure": "a calculated one from the Materials Project"}, "values": {"net_doping_per_cm3": [1e+18, 1e+19, 1e+20, 1e+21], "seebeck_coefficient_microvolt_per_K": {"300 K": [-98, -222, -139, -23], "600 K": [-94, -104, -145, -51], "900 K": [-102, -104, -120, -79]}, "seebeck_coefficient_with_scattering_by_density_of_states_microvolt_per_K": {"300 K": [-242, -255, -129, -4], "600 K": [-196, -194, -164, -17], "900 K": [-163, -162, -149, -34]}, "seebeck_coefficient_by_axis_microvolt_per_K": {"a": {"300 K": [-144, -244, -141, -21], "600 K": [-122, -129, -154, -47], "900 K": [-118, -119, -130, -73]}, "c": {"300 K": [230, 30, -73, -117], "600 K": [203, 194, 79, -196], "900 K": [127, 124, 76, -218]}}, "conductivity_over_relaxation_time_1e18_per_ohm_m_s": {"300 K": [0.33, 0.49, 3.5, 29], "600 K": [2.6, 2.7, 4.3, 29], "900 K": [6.1, 6.2, 7.3, 29]}, "conductivity_over_relaxation_time_by_axis_1e18_per_ohm_m_s": {"a": {"300 K": [0.43, 0.68, 5.0, 42], "600 K": [3.6, 3.8, 6.2, 42], "900 K": [8.6, 8.7, 10, 41]}, "c": {"300 K": [0.12, 0.12, 0.39, 1.3], "600 K": [0.68, 0.65, 0.52, 2.6], "900 K": [1.2, 1.2, 1.0, 4.1]}}, "undoped_seebeck_coefficient_microvolt_per_K": {"300 K": -75, "600 K": -93, "900 K": -102}, "undoped_seebeck_coefficient_with_scattering_by_density_of_states_microvolt_per_K": {"300 K": -237, "600 K": -196, "900 K": -164}, "undoped_seebeck_coefficient_by_axis_microvolt_per_K": {"a": {"300 K": -124, "600 K": -121, "900 K": -117}, "c": {"300 K": 249, "600 K": 204, "900 K": 128}}, "undoped_conductivity_over_relaxation_time_1e18_per_ohm_m_s": {"300 K": 0.32, "600 K": 2.6, "900 K": 6.1}, "undoped_conductivity_over_relaxation_time_by_axis_1e18_per_ohm_m_s": {"a": {"300 K": 0.41, "600 K": 3.6, "900 K": 8.6}, "c": {"300 K": 0.13, "600 K": 0.68, "900 K": 1.2}}, "undoped_carriers_of_each_sign_per_cm3": {"300 K": 5.8e+18, "600 K": 5.9e+19, "900 K": 1.6e+20}, "fermi_level_above_the_conduction_band_bottom_eV": {"300 K": [-0.05, -0.03, 0.05, 0.35], "600 K": [-0.02, -0.01, 0.03, 0.34], "900 K": [0.02, 0.02, 0.05, 0.33]}, "conductivity_mass_in_electron_masses": {"300 K": [0.8, 0.8, 0.82, 0.99], "600 K": [0.84, 0.84, 0.85, 0.98], "900 K": [0.89, 0.89, 0.89, 0.98]}, "seebeck_mass_in_electron_masses": {"300 K": [1.3, 1.3, 1.2, 0.76], "600 K": [1.1, 1.1, 1.0, 0.86], "900 K": [0.94, 0.94, 0.93, 0.93]}, "highest_power_factor_over_relaxation_time_1e10_W_per_m_K2_s": {"300 K": 6.7, "600 K": 12, "900 K": 18}, "doping_at_that_power_factor_per_cm3": {"300 K": 8e+19, "600 K": 2e+20, "900 K": 1e+21}, "seebeck_coefficient_at_that_power_factor_microvolt_per_K": {"300 K": -153, "600 K": -123, "900 K": -79}, "with_a_coefficient_of_at_least_100_microvolt_per_K": {"highest_power_factor_over_relaxation_time_1e10_W_per_m_K2_s": {"900 K": 17}, "doping_at_that_power_factor_per_cm3": {"900 K": 5e+20}, "seebeck_coefficient_at_that_power_factor_microvolt_per_K": {"900 K": -102}}, "gap_of_these_bands_eV": 0.13}, "ground_state": {"method": "r²SCAN+rVV10", "program": "dft", "energy_above_hull_meV_per_atom": 0, "magnetic_order": "none"}, "notes_on_the_results": {"notes": ["The undoped crystal's own electrons and holes change the coefficient by 10 μV/K or more up to 10¹⁹ per cm³ at 300 K, up to 10²⁰ at 600 K and up to 10²⁰ at 900 K, and the second set's often at heavier doping and lower temperature too. Those values hang on the gap, and on giving electrons and holes the same relaxation time. r²SCAN usually makes a gap too narrow. HSE06 gives these bands a gap of 0.44 eV.", "The bands have a gap of 0.13 eV, against a gap of 0.14 eV without spin–orbit coupling. A narrow gap or an overlap can change much with the method, and these results with it.", "Within 0.3 eV of their bottom, the conduction bands have minima at the zone-boundary point k = (0.5, 0.5, 0.5) (2 valleys). Here k is in the reciprocal axes of the conventional cell. Valleys with a barrier of under 15 meV between them count as one.", "The values without an axis are for grains of all orientations side by side. It can conduct under 5% as well along c as it does at best, so the coefficient there is of little use, and a few carriers of the other sign can set it.", "The highest power factor is sought among the dopings of 10¹⁷ to 10²¹ per cm³ that give the coefficient the carriers' own sign, and leave the Fermi level within 0.5 eV of the gap. At 900 K it is still rising at one of those limits. At 900 K its coefficient is under 100 μV/K in size, so the carriers' own conduction of heat would leave a poor thermoelectric."]}, "run_times": {"this_property": ["r²SCAN single point, 2 runs (6 atoms): 4 s (75 k-points) and 11 s (243 k-points) on 4 vCPUs (AMD EPYC).", "r²SCAN single point with band energies, 2 runs (6 atoms, 147 k-points): 6 s (bands at 10 k-points) and 13 s (bands at 67 k-points) on 4 vCPUs (AMD EPYC).", "r²SCAN+SOC single point with band energies, 3 runs (6 atoms, 100 k-points): from 10 s (bands at 30 k-points) to 18 s (bands at 78 k-points) on 16 vCPUs (AMD EPYC), summing to 41 s.", "BoltzTraP2, band interpolation and Boltzmann transport (6 atoms, 6 bands, 115 irreducible k-points): 3 s on 4 vCPUs (Intel Xeon).", "BoltzTraP2, band interpolation and search for valleys (6 atoms, 6 bands, 115 irreducible k-points): 2 s on 4 vCPUs (Intel Xeon).", "Together these used 14 vCPU-minutes."]}}